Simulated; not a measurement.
{"formula": "Ga3AlO6", "space_group": "R-3", "property": "point defect", "of": {"defect": "Al vacancy"}, "method": {"name": "r²SCAN supercell at one k-point, searched from several starting structures in PBEsol, corrected for its size, and set against HSE06's band edges, with the energies of the states that are stable or nearly so from a larger supercell of 220 atoms", "program": "VASP 6.6.1, with our DFT code for the band edges and the permittivity, and pydefect 0.10.1 for the correction", "known_error": "This sort of defect wasn't checked systematically, but donors' levels deeper than 0.1 eV were 0.4 eV from measured ones on average, and anion vacancies' 0.6 eV, and localised holes were up to 0.8 eV too deep; formation energies were 0.5 eV off for Schottky and Frenkel pairs, nearly all in halides, and a like calculation of neutral oxygen vacancies was 0.8 eV off; those tests had no larger supercell."}, "notes": ["Charges from +3 to −3 were calculated, in a supercell of 80 atoms whose images lie 9.9 Å apart. There, at one mean-value k-point, away from Γ, VASP relaxed 55 defect structures with PBEsol, and then, with r²SCAN, the best at each charge that the defect held. A relaxation stops, often at its first step in the second functional, once it is predicted to gain under 4 meV more in the first or 8 meV in the second, and that gain is counted. One that runs out of steps may have up to 50 meV left. The size correction (after Kumagai and Oba) uses a static permittivity of 11.5 to 16.3 by axis.", "At a charge of −1 or above, the vacancy's holes can bond the anions around it in many ways. So further starting structures brought those anions together, or moved one towards the empty site. The most promising new structures, if any, were also relaxed in r²SCAN, and count where it finds them clearly lower. A still lower one isn't ruled out.", "The remaining notes are on the crystal's structure and ground state.", "The gap in r²SCAN is typically 20 to 30% too narrow, by our tests."], "caution": "Some of these results are doubtful; see the notes after them.", "values": {"host_band_gap_eV": 5.28, "stable_charges": null, "transition_levels": [{"charges": "-1/-2", "above_valence_band_eV": null, "below_conduction_band_eV": null}, {"charges": "-2/-3", "above_valence_band_eV": 2.57, "below_conduction_band_eV": 2.7, "kind": "hole localised at the defect"}], "formation_energy_with_fermi_level_at_valence_band_top_eV": {"+3": 2.9, "+2": 3.25, "+1": 4.49, "-1": null, "-2": 9.34, "-3": 11.91}, "formation_energy_with_fermi_level_in_mid_gap_eV": 3.99, "growth_for_these_energies": {"favours_the_defect": "most", "chemical_potentials_from_elements_at_0_K_eV": {"Al": -6.62}, "in_equilibrium_with": ["the phases into which the crystal would decompose, in its place", "O₂ gas at 1000 K and 1 bar", "solid Al₂O₃ from the Materials Project"]}, "opposite_growth": {"chemical_potentials_from_elements_at_0_K_eV": {"Al": -3.23}, "in_equilibrium_with": ["the phases into which the crystal would decompose, in its place", "solid Al₂O₃ from the Materials Project", "solid Ga₂O₃ from the Materials Project", "solid GaO from our own calculations"], "adds_to_formation_energy_eV": 3.39}, "unpaired_electrons": {"-2": 1, "-3": 0}, "capture_of_a_carrier": {"charge_before": -2, "captures": "electron", "zero_phonon_line_eV": 2.7, "relaxation_energy_eV": 1.27, "mean_phonon_energy_meV": 62, "huang_rhys_factor": 20.5, "classical_barrier_to_nonradiative_capture_eV": 0.4, "emission_peak_if_radiative_eV": 1.43, "emission_width_at_300_K_eV": 0.72}}, "structure": {"cell": {"a": 4.929, "c": 26.675}, "sites": [["Ga", "6c", 0, 0, 0.0737], ["Ga", "6c", 0, 0, 0.1784], ["Ga", "6c", 0, 0, 0.3213], ["Al", "6c", 0, 0, 0.4258], ["O", "18f", 0.001, 0.2994, 0.3759], ["O", "18f", 0.0109, 0.6955, 0.1246]], "relaxed_in": "r²SCAN", "starting_structure": "an ordered model of a disordered alloy, made by putting other elements into a structure from the Materials Project or the Crystallography Open Database and relaxing it with the learned potential PET-OMat"}, "ground_state": {"method": "r²SCAN", "program": "our DFT code", "energy_above_hull_meV_per_atom": 21, "magnetic_order": "none"}, "notes_on_the_results": {"notes": ["Aligned by the mean electrostatic potential, HSE06's valence-band top lies 0.82 eV below r²SCAN's, and its conduction-band bottom 0.25 eV above r²SCAN's, whose gap is 4.21 eV with the supercell's settings. Unless it is said below, a deep level stays put while those edges move, so its depth changes by that edge's shift.", "With r²SCAN, VASP also relaxed the states that are stable or nearly so in a larger supercell, of 220 atoms whose images lie 13.0 Å apart, and corrected them likewise. That changed their energies by +0.22 eV at +3, +0.26 eV at +2, +0.15 eV at +1, −0.10 eV at −2 with the hole trapped and −0.17 eV at −3. The results include those changes, while the structures, the relaxation that follows a capture and any other state's energy are the first cell's. Counting from the valence-band top, the first cell alone gave (+3/+2) at 0.31 eV; (+2/+1) at 1.35 eV; (+1/−2) unsettled at 1.70 eV; (−2/−3) at 2.64 eV. Not all of that is settled. A still larger cell might move (+2/+1) and the formation energy by up to as much again, either way.", "At the level (−2/−3) the hole is localised on a single O (one with 3 Ga neighbours). Its energy is taken from the orbital that it empties, in the distorted cell with that orbital filled, since r²SCAN would spread it out, and moves with the valence-band top from r²SCAN to HSE06.", "At a charge of −3, its 6 nearest O (at first 1.87 to 1.98 Å away) move about 0.2 Å outwards. At a charge of +1, one O atom nearby moves 1.8 Å, into the empty site, and then has 2 O at 1.47 to 1.50 Å. At a charge of +2, with one unpaired electron and 77% of the atoms' spin on three O, one O atom nearby moves 1.8 Å, into the empty site, and then has 2 O at 1.35 to 1.43 Å. At a charge of +3, one O atom nearby moves 1.8 Å, into the empty site, and then has 2 O at 1.29 to 1.42 Å. At a charge of −2 the defect has the localised hole. 74% of its orbital is on one O, with 12% on another O nearby. The first O's 3 bonds to Ga, of 1.84 to 1.92 Å, lengthen by 0.10 Å.", "These energies put the crystal 21 meV per atom above its competing phases of other formulas, which is within the functional's error, so it is taken as level with them, which narrows the chemical potentials' range or fixes them.", "At a charge of −2 the defect can capture an electron from the conduction-band bottom, which frees 2.70 eV. The atoms then move, by 2.1 amu^½ Å in mass-weighted distance, and give 1.27 eV to phonons, so the emission peaks at 1.43 eV. Of that relaxation, 0.44 eV is the correction for the cell's size, mostly for the ions' polarisation beyond it. The motion and its forces are only those within the cell. By the forces that set off that motion, the phonons' mean energy is 62 meV, and so the Huang–Rhys factor is 21. That makes the band 0.66 eV wide at half its height in the cold, and 0.72 eV at 300 K. The two states' parabolas cross 0.40 eV up, which is the classical barrier to capture without light. Any error in HSE06's gap passes into these energies. Stiff modes rule the phonons' mean energy, so the Huang–Rhys factor is a lower bound. In our tests in GaN, this method's emission peaks were 0.15 to 0.9 eV too low.", "These further numbers aren't settled. States at a charge of 0 and −1 aren't counted, since this method can't put a further, loosely held hole on the same footing as the trapped first one. If they are counted, then by r²SCAN's own states, at +3, +2, +1, 0, −1, −2 and −3, without the trapped one, the metastable (0/−1) lies 1.48 eV above the valence-band top, (+1/−1) lies 1.72 eV above the valence-band top and (−1/−2) lies 1.90 eV above the valence-band top.", "By this method a hole also traps itself in the perfect crystal, by 0.72 eV, so no more than the rest of its depth binds it to the defect. Whether a charge more positive than −1 is stable isn't known, since that turns on an energy that this method can't give.", "These numbers aren't settled, and are only for information. The charges that came out stable are +3, +2, +1, −2 and −3. With the Fermi level at the valence-band top, the formation energy came out at 9.09 eV or less at a charge of −1. A bound isn't a run's energy, but that of the next charge with a weakly bound carrier added. Counted from the valence-band top, the runs put the level (+3/+2) at 0.35 eV, the level (+2/+1) at 1.24 eV and the level (+1/−2) at 1.62 eV.", "O₂ is taken as no richer than at 1000 K and 1 bar, and all else is at 0 K. With the Fermi level less than 1.31 eV below the conduction-band bottom its energy is below zero, so it would form until it had pushed the Fermi level back.", "The size correction reaches 2.4 eV in the first supercell, so the energy at a charge of −3 is less sure. Only the nearest neighbours are listed, so longer bonds may be left out. HSE06 often makes so wide a gap too narrow, by a few tenths of an eV or, in the widest, by over 2 eV, so levels may lie further from one edge or both than is given, and one just inside the true gap may be missed. The edges' error also passes into the formation energies of charged states, and of those with a shallow or localised carrier."]}, "run_times": {"this_property": ["Our DFT code, r²SCAN single point (20 atoms, 50 k-points): 4 s on 4 vCPUs (AMD EPYC).", "Our DFT code, HSE06 single point with band energies (20 atoms, 32 k-points, bands at 2 k-points): 32 s on 16 vCPUs (AMD EPYC).", "Our DFT code, r²SCAN single point with band energies (20 atoms, 108 k-points, bands at 4 k-points): 10 s on 4 vCPUs (AMD EPYC).", "Our DFT code, r²SCAN DFPT Γ-point phonons, permittivity and Born charges with their ground state (20 atoms, 50 k-points, further k-points of its own for the field's response): 22 s on 16 vCPUs (AMD EPYC).", "pydefect, finite-size charge corrections, 71 runs: 2 to 4 s each on 4 vCPUs, summing to 3.0 min.", "Its runs, timed or not, include those on the perfect crystal, and any on an element, but not those behind its hull of competing phases."]}}